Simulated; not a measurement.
{"film": "Ru", "face": "Ru(10-15)", "precursor": "Ru(tmm)(CO)3", "co_reactants": ["CH3OH"], "abbreviations": {"tmm": "trimethylenemethane, C4H6"}, "about": "A calculated cycle of thermal atomic layer deposition (ALD), in growth on one face of the film itself, so it says nothing of nucleation on another material. Its values are calculated, and use a measurement only where they say so. The precursor and the process may never have been tried, and volatility wasn't calculated. * marks an adsorbed species, (g) a gas and (s) a solid. Formulas show which atoms are joined, and no multiple bonds.", "caveat": "In rev-vdW-DF2's tests of this slab with Cl, CO and an adatom, a finer k-mesh than the energies' moved an energy of adsorption by up to 0.01 eV (0.6%), a wider cell (where the site was the same) by 0.01 eV (0.6%), and more held layers by 0.13 eV (7.0%), where the percentages are of those energies' mean size.", "series": ["Thermal ALD on Ru(10-15) with CH3OH, in which the metal's precursor changes", "Thermal ALD on Ru(10-15) from Ru(tmm)(CO)3, in which the co-reactant changes", "Thermal ALD from Ru(tmm)(CO)3 and CH3OH, in which the film or its face changes"], "conditions": "Ru(tmm)(CO)3 at 10 Pa for 2 s, then CH3OH at 100 Pa for 10 s, each followed by 5 s in vacuum.", "method": {"slab": "The slab was cut from the crystal at rev-vdW-DF2's lattice (a = 2.711, c = 4.276 Å), and is 7.2 Å thick, with its lowest 50% of atoms held. It has narrow (0001) terraces, between steps of both close-packed sorts.", "dft": "Plane-wave PAW DFT in our DFT code. Each adsorbed fragment and each step was calculated alone on a slab about 11 to 14 Å wide. Learned potentials proposed poses and paths, and rev-vdW-DF2 gave the structures and the adsorbates' harmonic vibrations. r²SCAN+rVV10, optB88-vdW and RPBE are single points on those. optB88-vdW is close kin to rev-vdW-DF2, so their agreement shows little. RPBE has no dispersion, and can leave a molecule unbound on those structures, which acts as a false barrier to its landing, so its kinetics means little for bulky precursors.", "network": "The steps were listed by rule: the loss of each ligand, the scissions of small fragments, chosen transfers of H and of ligands, and the ways to volatile products. A step outside that list may be faster. A metal complex or silane that any of our cycles doses is taken only in the pose in which it lands, even where a step makes it on the face. Some have a form that is lower by 0.2 to about 2 eV, so such a step can be far too slow. A larger ligand breaks down only by the one or two routes that a rough search with the learned potential PET-MAD found easiest, and takes H in one order. That choice matters: for one Ru precursor, adding other cycles' carbon fragments cut the growth 7 to 600 times, and the precursor's own deposition thousands of times.", "rates": "Harmonic transition-state theory, on the adsorbates' own modes less a saddle's lowest, with those under 50 cm⁻¹ raised to that, and ideal gases with their full entropy. There's no tunnelling, and equivalent paths count once. Diffusion and a molecule's landing in its adsorbed state are assumed to have no barrier. An atom joins or leaves a solid, with no barrier, as a bare adatom. On a flat face a lone one usually lies well above the solid, so the last ligand may leave more easily at a real step or island. A metal atom can also do so with one of the face's O, as at a kink, and in a further run with one halogen. Either can give etching, which may or may not be real. Where DFT's layers of a compound film's own elements, or of Al or Zn, gather into islands, atoms also pass straight between those and the solids, which can speed etching as well as growth, though a step's values are a lone adatom's. Other atoms first have to leave theirs.", "simulation": "Our own mean-field rate equations, with 15 sites a nm² and nothing fitted to measurements, ran from the clean face for up to 100 cycles. Residues can go on building up for thousands, so even a growth that isn't marked as still changing may later fall, or stop. By-products never return, one with a metal, Si or B but no C or H leaves no faster than its vapour pressure in that functional allows (where it isn't also a reactant, and the calculated solids and 100 Pa of O2 can make it up; RPBE's is often many powers of ten above the others', and can give false etching), and the face keeps its structure. In a cycle, residues stay on top and block the face, and a solid that their chemical potentials favour is only noted. The precursor was also run by itself, on the steps that all its cycles on this face share, and once more with its metal's carbides, nitrides, oxides and phosphides free to grow and one atomic layer of the film within reach. Any carbon of its own can also become graphite, with no barrier, in a third such run, and in no other. In those three its own O, and its N except on a nitride, are crowded as its other fragments are. No other solid has a surface of its own, so the model can miss the growth of an oxide that ends a real window. The cycles ended sooner only where they repeated exactly, or were very slow to integrate. Any others are marked as still changing if their deposit varied by over 5% plus 0.005 atoms a nm² in the last 30, unless they swing. A swing's mean can depend on the time steps. Bare foreign adatoms that are under 1e-20 a site name no solid, unless the face also holds islands of them, or bare carbon chains.", "crowding": "A fragment's binding weakens as in DFT's layers of it, or of one with the same two or more atoms other than H, and steeply beyond the densest, which a small cell can make too sharp for a large ligand. Any other, and NH3, is raised by the layer's spreading pressure times its van der Waals footprint, and if it's volatile by at most its binding. Any attraction in DFT's layers is left out, unless single atoms gather into islands. A gas with a calculated vapour pressure counts as volatile above 1e-4 Pa, a sharp switch that can itself start or stop the growth. Only this cycle's own layers lend their curves, so another cycle on this face may crowd the same fragment differently. A molecule that may lie on top of the layer takes almost no room, so one that evaporates slowly can pile up past a layer. A metal complex's saddle is raised as its reactants are, and any other by the mean of its two sides. There are no hydrogen bonds between unlike species, so NH3 and H2O are hindered too much. In 5678 of our rev-vdW-DF2 calculations of a fragment or a saddle in a layer of another, made after this rule was chosen, the mean rise was 0.52 eV, and 0.80 eV by this rule, whose mean error was 0.50 eV (77% of the rises' mean size). 40% of those layers were of O, CO, Cl or F, and 75% on pure metals. A full layer can jam, since a step's products need their whole size in it, which can give a false lack of growth. Growth can be very sensitive to those sizes: making one residue 7% smaller cut one cycle's a hundredfold, and giving fragments that differ only in H their own sizes, in place of one, moved some onsets by over 200 K, in several functionals alike. The model also assumes that H crowds only H, that bare metal atoms crowd only each other, that a co-reactant's own O, N, halogen, Si, B, Al or Zn species crowd only each other (but for O beside a halide or oxide precursor), and that all the rest crowd each other. In DFT's layers those groups do crowd each other. The assumption stands in for a real layer's defects and for reactions on top of it, so the groups' amounts can add up to more than a real face holds. One further run has a single group. Where a layer was calculated in two cells, and its lone fragment binds more strongly in the wider one than in the narrower, that gain is left out, as is any smaller repulsion."}, "checks_against_measurements": ["This model missed our pass mark against published processes (70% of each outcome right, and temperatures within 50 K, better than guessing their median and 75% in order). So did an earlier version, whose cases guided its changes. It ran at its own doses, on flat faces, and is fitted to no case, but wasn't built blind to any. Growth counted, self-limited or not, at any temperature that the paper tried, unless one foreign solid stayed favoured. The figures are rev-vdW-DF2's. Its new cases are too few for a pass. Of 6 processes that grew the metal, it grew it in 3, but all of those are just old cases with one more dose. In 6 that grew an oxide or a nitride, it grew no metal, but nothing else either. For 7 precursors, its temperatures of decomposition were a mean 219 K from the published ones (42% of the absolute temperature; +162 K with its sign), or 120 K (23%; +40 K) if their carbon can become graphite, against 85 K for guessing their median. Many of the published ones are only upper bounds, and one is disputed. On the old cases, which are no test of the changes, it grew the metal in 19 of the 24 that did (RPBE in 4, and rev-vdW-DF2 in 2 if every adsorbate crowds every other), and wrongly in 3 of the 11 that didn't. It was off by 78 K (16%; +58 K) in 18 lowest reported temperatures of growth, against 47 K for guessing, and by 267 K (50%; +255 K) in 8 of decomposition, or 126 K (24%; +37 K) with graphite, against 86 K. Temperatures outside 50 to 650 °C count as those ends, and without graphite 9 of the 15 precursors didn't decompose below 650 °C. Most of the processes that grew the metal burn the ligands of Ru, Rh or Ir, and none confirms the model's growth from a chloride, or of a silicide or an aluminide.", "Against the tabulated enthalpies of 26 whole reactions of 12 precursors (halides, carbonyls and RuO₄), for each molecule of precursor, the mean absolute error was 1.57 eV (47% of the mean size) in rev-vdW-DF2, 1.59 (47%) in r²SCAN+rVV10, 1.94 (57%) in optB88-vdW and 1.76 (52%) in RPBE. Every one was too far uphill in every method, so the methods' spread doesn't show this error. VASP repeated three of them in all but RPBE, and was a further 0.05 to 0.36 eV uphill (2% to 13% of the error). In rev-vdW-DF2, 93 differences between them of over 0.3 eV (5.1 on average) were 15% off, and 95% had the right sign. So rev-vdW-DF2 missed our pass mark (0.5 eV and 15%). For 3 that burn two precursors' ligands, the mean absolute error was 5.53 eV (8.9% of the mean size) in rev-vdW-DF2, 4.46 (7.1%) in r²SCAN+rVV10, 5.67 (9.1%) in optB88-vdW and 4.88 (7.8%) in RPBE. So rev-vdW-DF2 missed our pass mark (the same).", "Against 15 barriers of small molecules on Ru, Rh, Ir and NiAl, derived from measurements (three are those of functionals that match molecular beams, one of them RPBE), the mean absolute error was 0.41 eV (46% of the mean size) in rev-vdW-DF2, 0.50 (55%) in r²SCAN+rVV10, 0.35 (39%) in optB88-vdW and 0.16 (18%) in RPBE. On average rev-vdW-DF2 put the 7 from the gas 0.56 eV (77%) too low, the 5 splittings on the surface 0.29 eV (31%) too low and the 3 recombinations 0.28 eV (22%) too high. In rev-vdW-DF2, 29 differences between them of over 0.2 eV (0.87 on average) were 58% off, and 86% had the right sign. So rev-vdW-DF2 missed our pass mark (0.2 eV and 25%, with differences under 50% off and 85% right in sign). RPBE met it. Trends between faces are barely tested. No measured case had a halogen, a precursor or a large ligand, or was on Mo or a silicide.", "Against 9 binding energies of H, O and small molecules on Ru, Rh and Ir, derived from measurements, the mean absolute error was 0.33 eV (29% of the mean size) in rev-vdW-DF2, 0.49 (43%) in r²SCAN+rVV10, 0.33 (29%) in optB88-vdW and 0.29 (25%) in RPBE. In rev-vdW-DF2, all of them were too strong. RPBE's error is mostly that of NH₃ and two alkanes, which it binds too weakly or not at all. In rev-vdW-DF2, 7 differences between them of over 0.2 eV (0.61 on average) were 25% off, and 100% had the right sign. So rev-vdW-DF2 missed our pass mark (0.2 eV and 25%, with differences under 50% off and 85% right in sign). Trends between faces are barely tested. No measured case had a halogen, a precursor or a large ligand, or was on Mo or a compound."], "this_network": {"fragments": 61, "steps": {"with a saddle": 88, "with no saddle on their lowest proposed path": 1}, "layers": 11}, "how_steps_are_given": "Each functional's list is the reaction energy and the barrier (electronic, in eV), and log10 of the rate constant per second at 200, 300 and 400 °C. All are for the bare face, and count from reactants that lie apart, so crowding changes them. A rate is the constant times each reactant's coverage, and a landing's is for one site at its dose's pressure. The bonds and the prefactor are rev-vdW-DF2's, and the prefactor goes with the electronic barrier at 300 °C. The lists of fastest steps rank only scissions, chosen transfers and desorption, and not additions or most other reverse steps, which may be faster.", "cycle": {"simulation": "rev-vdW-DF2's at 400 °C", "outcome": "no growth of Ru, with solid C favoured", "route": "A closed route for one unit of film, which doesn't run at any useful rate. It's pieced together from the commonest steps in any of that simulation's cycles, with a preference for taking up a co-reactant and for ordinary by-products.", "net": {"reaction": "Ru(tmm)(CO)3(g) + CH3OH(g) → Ru(s) + CH3C(CH2)CH3(g) + HCHO(g) + 3 CO(g)", "electronic energy, and free energy at 200, 300 and 400 °C with each gas at 1 bar, in eV": {"rev-vdW-DF2": [2.44, 0.02, -0.43, -0.87], "r²SCAN+rVV10": [2.7, 0.29, -0.16, -0.61], "optB88-vdW": [2.34, -0.08, -0.53, -0.97], "RPBE": [2.11, -0.31, -0.76, -1.2]}, "agreement": "The functionals agree on the sign at 300 °C, where they differ by up to 0.60 eV, or 128% of its mean size.", "by_other_methods": {"about": "Enthalpy at 298 K, partly from measurement. The gases and the solid's free atoms are in each method, in Gaussians, with rev-vdW-DF2's vibrations. The atoms condense by their elements' measured enthalpies of sublimation (CRC Handbook, 2000), and a compound forms from its elements in rev-vdW-DF2. It has no spin–orbit coupling, whose lowering of a heavy atom would put deposition further downhill. No rate or simulation uses it. Against the tabulated enthalpies of 12 reductions of gaseous halides and oxides by H₂, the mean absolute error was 0.46 eV (20% of the mean size) in ωB97M-V, 0.55 (23%) in ωB97M(2) and 0.35 (15%) in CCSD(T). So ωB97M-V missed our pass mark (0.5 eV and 15%). On the 26 reactions by which the slabs' methods were checked, the mean absolute error was 0.72 eV (21% of the mean size) in ωB97M-V, 0.85 (25%) in ωB97M(2) and 0.32 (9.4%) in CCSD(T). On the 3 that burn ligands, the mean absolute error was 1.68 eV (2.7% of the mean size) in ωB97M-V, 1.68 (2.7%) in ωB97M(2) and 0.32 (2.1%) in CCSD(T) (on the 1 that gave a value). No scored case had Rh or Ir.", "enthalpy_at_25_°C_eV": {"CCSD(T)": 1.39, "ωB97M-V": 0.85, "ωB97M(2)": 1.78}}}, "doses": [{"dose": "Ru(tmm)(CO)3", "sum": "Ru(tmm)(CO)3(g) + 2 H* → Ru(s) + CH3C(CH2)CH3(g) + 3 CO(g)", "steps": [{"step": "Ru(tmm)(CO)3(g) → Ru(tmm)(CO)3*", "rev-vdW-DF2": [-4.77, 0.0, 3.7, 3.7, 3.6], "r²SCAN+rVV10": [-5.42, 0.0, 3.7, 3.7, 3.6], "optB88-vdW": [-4.58, 0.0, 3.7, 3.7, 3.6], "RPBE": [-2.24, 0.0, 3.7, 3.7, 3.6]}, {"step": "Ru(tmm)(CO)3* → Ru(CO)3* + tmm*", "note": "Its lowest proposed path had no saddle. Any further barrier is the height of a pose on that path over the lowest one.", "rev-vdW-DF2": [-0.83, 0.25, 12.3, 12.6, 12.9], "r²SCAN+rVV10": [-0.87, 0.26, 12.2, 12.6, 12.9], "optB88-vdW": [-0.87, 0.34, 11.3, 11.8, 12.2], "RPBE": [-1.05, 0.19, 12.9, 13.1, 13.1], "log10_prefactor": 14.8}, {"step": "Ru(CO)3* → Ru(CO)2* + CO*", "rev-vdW-DF2": [-0.32, 0.03, 12.9, 13.0, 13.0], "r²SCAN+rVV10": [-0.32, 0.05, 12.7, 12.8, 12.9], "optB88-vdW": [-0.2, 0.03, 13.0, 13.0, 13.1], "RPBE": [-0.12, 0.01, 13.0, 13.1, 13.1], "bonds_at_the_saddle": "Ru–C 2.19 Å", "log10_prefactor": 13.3}, {"step": "tmm* + H* → CH3C(CH2)CH2*", "rev-vdW-DF2": [0.27, 0.75, 5.2, 6.6, 7.6], "r²SCAN+rVV10": [0.31, 0.8, 4.6, 6.1, 7.2], "optB88-vdW": [0.25, 0.77, 4.9, 6.4, 7.4], "RPBE": [0.06, 0.66, 6.1, 7.3, 8.2], "bonds_at_the_saddle": "C–H 1.48 Å", "log10_prefactor": 13.2}, {"step": "CH3C(CH2)CH2* + H* → CH3C(CH2)CH3*", "rev-vdW-DF2": [0.61, 0.75, 4.8, 6.2, 7.3], "r²SCAN+rVV10": [0.84, 3.7, 5.4, 6.5], "optB88-vdW": [0.54, 0.73, 5.0, 6.4, 7.4], "RPBE": [0.52, 0.67, 5.5, 6.9, 7.8], "bonds_at_the_saddle": "C–H 1.40 Å", "log10_prefactor": 12.8}, {"step": "CH3C(CH2)CH3* → CH3C(CH2)CH3(g)", "rev-vdW-DF2": [1.8, 1.8, -1.9, 1.3, 3.6], "r²SCAN+rVV10": [2.09, 2.09, -5.1, -1.2, 1.4], "optB88-vdW": [1.77, 1.77, -1.6, 1.6, 3.8], "RPBE": [0.7, 0.7, 9.8, 11.0, 11.8], "log10_prefactor": 17.1}, {"step": "Ru(CO)2* → Ru(CO)* + CO*", "rev-vdW-DF2": [-0.23, 0.05, 11.8, 12.0, 12.0], "r²SCAN+rVV10": [-0.3, 0.03, 12.1, 12.2, 12.2], "optB88-vdW": [-0.16, 0.02, 12.1, 12.2, 12.2], "RPBE": [0.05, 0.05, 11.8, 11.9, 12.0], "bonds_at_the_saddle": "Ru–C 2.24 Å", "log10_prefactor": 12.4}, {"step": "Ru(CO)* → Ru* + CO*", "rev-vdW-DF2": [-0.05, 0.19, 10.5, 10.8, 11.1], "r²SCAN+rVV10": [-0.1, 0.19, 10.5, 10.8, 11.1], "optB88-vdW": [-0.01, 0.19, 10.5, 10.9, 11.1], "RPBE": [0.27, 0.27, 9.6, 10.1, 10.5], "bonds_at_the_saddle": "Ru–O 2.94 Å", "log10_prefactor": 12.5}, {"step": "CO* → CO(g)", "times": "3", "rev-vdW-DF2": [2.17, 2.17, -6.0, -2.1, 0.7], "r²SCAN+rVV10": [2.4, 2.4, -8.5, -4.1, -1.1], "optB88-vdW": [2.03, 2.03, -4.6, -0.9, 1.7], "RPBE": [1.42, 1.42, 2.0, 4.5, 6.3], "log10_prefactor": 17.0}, {"step": "Ru* → Ru(s)", "reaction_energy_eV": {"rev-vdW-DF2": -0.42, "r²SCAN+rVV10": -0.42, "optB88-vdW": -0.39, "RPBE": -0.36}}]}, {"dose": "CH3OH", "sum": "CH3OH(g) → HCHO(g) + 2 H*", "steps": [{"step": "CH3OH(g) → CH3OH*", "rev-vdW-DF2": [-1.02, 0.0, 5.2, 5.1, 5.1], "r²SCAN+rVV10": [-1.19, 0.0, 5.2, 5.1, 5.1], "optB88-vdW": [-1.04, 0.0, 5.2, 5.1, 5.1], "RPBE": [-0.41, 0.0, 5.2, 5.1, 4.9]}, {"step": "CH3OH* → CH3O* + H*", "rev-vdW-DF2": [-0.82, 0.4, 10.6, 11.0, 11.3], "r²SCAN+rVV10": [-0.89, 0.45, 10.1, 10.6, 10.9], "optB88-vdW": [-0.83, 0.46, 10.0, 10.5, 10.9], "RPBE": [-0.75, 0.58, 8.8, 9.5, 10.0], "bonds_at_the_saddle": "O–H 1.34 Å", "log10_prefactor": 14.6}, {"step": "CH3O* → HCHO* + H*", "rev-vdW-DF2": [-0.09, 0.55, 8.2, 8.9, 9.4], "r²SCAN+rVV10": [-0.16, 0.52, 8.6, 9.2, 9.7], "optB88-vdW": [-0.02, 0.67, 6.9, 7.9, 8.5], "RPBE": [-0.01, 0.69, 6.8, 7.7, 8.4], "bonds_at_the_saddle": "C–H 1.50 Å", "log10_prefactor": 13.8}, {"step": "HCHO* → HCHO(g)", "rev-vdW-DF2": [1.82, 1.82, -2.0, 1.2, 3.4], "r²SCAN+rVV10": [2.06, 2.06, -4.6, -0.9, 1.6], "optB88-vdW": [1.79, 1.79, -1.7, 1.4, 3.6], "RPBE": [1.2, 1.2, 4.5, 6.6, 8.1], "log10_prefactor": 17.2}]}]}, "competing_reactions": {"fastest_steps_of_each_reactant_and_ligand": {"Ru(tmm)(CO)3*": [{"step": "Ru(tmm)(CO)3* → Ru(CO)3* + tmm*", "values": "as above"}, {"step": "Ru(tmm)(CO)3* → Ru(tmm)(CO)2* + CO*", "rev-vdW-DF2": [-1.01, 0.14, 11.5, 11.7, 11.9], "r²SCAN+rVV10": [-1.14, 0.13, 11.6, 11.8, 11.9], "optB88-vdW": [-0.92, 0.16, 11.4, 11.6, 11.7], "RPBE": [-0.73, 0.27, 10.2, 10.6, 10.9], "bonds_at_the_saddle": "Ru–O 2.39 Å", "log10_prefactor": 13.0}, {"step": "Ru(tmm)(CO)3* → Ru(CH2C(CH)CH2)(CO)3* + H*", "rev-vdW-DF2": [-0.66, 7.5, 8.6, 9.3], "r²SCAN+rVV10": [-0.69, 0.73, 7.3, 8.4, 9.2], "optB88-vdW": [-0.62, 0.83, 6.3, 7.5, 8.5], "RPBE": [-0.69, 0.84, 6.1, 7.4, 8.3], "bonds_at_the_saddle": "C–H 1.57 Å", "log10_prefactor": 14.8}, {"step": "Ru(tmm)(CO)3* → Ru(tmm)(CO)3(g)", "rev-vdW-DF2": [4.77, 4.77, -32.4, -23.5, -17.3], "r²SCAN+rVV10": [5.42, 5.42, -39.3, -29.2, -22.1], "optB88-vdW": [4.58, 4.58, -30.4, -21.8, -15.9], "RPBE": [2.24, 2.24, -5.4, -1.2, 1.7], "log10_prefactor": 18.5}], "CH3OH*": [{"step": "CH3OH* → CH3O* + H*", "values": "as above"}, {"step": "CH3OH* → CH2OH* + H*", "rev-vdW-DF2": [-0.44, 0.41, 9.1, 9.5, 9.9], "r²SCAN+rVV10": [-0.52, 0.39, 9.3, 9.7, 10.0], "optB88-vdW": [-0.37, 0.52, 7.8, 8.5, 9.0], "RPBE": [-0.26, 0.63, 6.7, 7.5, 8.2], "bonds_at_the_saddle": "C–H 1.45 Å", "log10_prefactor": 13.1}, {"step": "CH3OH* → CH3OH(g)", "rev-vdW-DF2": [1.02, 1.02, 5.9, 7.6, 8.8], "r²SCAN+rVV10": [1.19, 1.19, 4.0, 6.1, 7.5], "optB88-vdW": [1.04, 1.04, 5.7, 7.4, 8.6], "RPBE": [0.41, 0.41, 12.4, 13.0, 13.1], "log10_prefactor": 16.6}], "tmm*": [{"step": "tmm* → CH2C(CH)CH2* + H*", "rev-vdW-DF2": [-0.32, 0.62, 8.3, 9.2, 9.8], "r²SCAN+rVV10": [-0.43, 0.61, 8.4, 9.3, 9.9], "optB88-vdW": [-0.13, 7.3, 8.4, 9.1], "RPBE": [-0.06, 0.84, 6.0, 7.2, 8.1], "bonds_at_the_saddle": "C–H 1.66 Å", "log10_prefactor": 14.6}], "CO*": [{"step": "CO* → C* + O*", "rev-vdW-DF2": [-0.33, 0.89, 3.5, 5.1, 6.2], "r²SCAN+rVV10": [-0.4, 0.94, 3.0, 4.7, 5.9], "optB88-vdW": [-0.28, 0.9, 3.3, 5.0, 6.1], "RPBE": [-0.35, 0.93, 3.1, 4.8, 6.0], "bonds_at_the_saddle": "C–O 1.93 Å", "log10_prefactor": 13.0}, {"step": "CO* → CO(g)", "values": "as above"}]}, "the_precursor_alone": {"about": "One dose and purge of the precursor on the clean face at 400 °C, in rev-vdW-DF2's simulation.", "gases_given_off_less_taken_up_per_nm2": {"H2(g)": 14, "CO(g)": 14, "Ru(tmm)(CO)3(g)": -4.6, "CO2(g)": 0.017}, "left_on_each_nm2": {"C2*": 9.2}, "one_of_its_routes": "Ru(tmm)(CO)3(g) → Ru(s) + 3 CO(g) + 3 H2(g) + 2 C2*", "steps": [{"step": "Ru(tmm)(CO)3(g) → Ru(tmm)(CO)3*", "values": "as above"}, {"step": "Ru(tmm)(CO)3* → Ru(CO)3* + tmm*", "values": "as above"}, {"step": "Ru(CO)3* → Ru(CO)2* + CO*", "values": "as above"}, {"step": "tmm* → CH2C(CH)CH2* + H*", "values": "as above"}, {"step": "CH2C(CH)CH2* → CH2C(C)CH2* + H*", "rev-vdW-DF2": [-0.76, 0.03, 13.0, 13.1, 13.1], "r²SCAN+rVV10": [-0.81, 0.02, 13.0, 13.1, 13.1], "optB88-vdW": [-0.8, 0.03, 13.0, 13.1, 13.1], "RPBE": [-0.77, 0.04, 13.0, 13.1, 13.1], "bonds_at_the_saddle": "C–H 1.45 Å", "log10_prefactor": 13.3}, {"step": "CH2C(C)CH2* → CH2C(C)CH* + H*", "rev-vdW-DF2": [0.58, 1.2, 1.8, 3.8, 5.3], "r²SCAN+rVV10": [0.55, 1.24, 1.4, 3.5, 5.0], "optB88-vdW": [0.63, 1.28, 1.0, 3.2, 4.7], "RPBE": [0.62, 1.26, 1.2, 3.3, 4.8], "bonds_at_the_saddle": "C–H 1.63 Å", "log10_prefactor": 14.4}, {"step": "CH2C(C)CH* → CH2C(C)C* + H*", "rev-vdW-DF2": [-0.11, 0.54, 9.0, 9.8, 10.3], "r²SCAN+rVV10": [-0.21, 0.5, 9.4, 10.1, 10.6], "optB88-vdW": [-0.01, 0.66, 7.7, 8.7, 9.4], "RPBE": [0.01, 0.69, 7.4, 8.5, 9.2], "bonds_at_the_saddle": "C–H 1.65 Å", "log10_prefactor": 14.5}, {"step": "Ru(CO)2* → Ru(CO)* + CO*", "values": "as above"}, {"step": "CH2C(C)C* → CHC(C)C* + H*", "rev-vdW-DF2": [0.63, 1.08, 3.4, 5.1, 6.3], "r²SCAN+rVV10": [0.61, 1.11, 3.1, 4.9, 6.1], "optB88-vdW": [0.7, 1.19, 2.2, 4.2, 5.5], "RPBE": [0.7, 1.22, 2.0, 4.0, 5.3], "bonds_at_the_saddle": "C–H 1.72 Å", "log10_prefactor": 14.7}, {"step": "CHC(C)C* → CCC* + CH*", "rev-vdW-DF2": [-0.85, 0.62, 7.1, 8.2, 9.0], "r²SCAN+rVV10": [-0.93, 0.63, 7.0, 8.1, 8.9], "optB88-vdW": [-0.82, 0.61, 7.2, 8.3, 9.1], "RPBE": [-0.79, 0.62, 7.2, 8.2, 9.0], "bonds_at_the_saddle": "C–C 2.02 Å", "log10_prefactor": 13.7}, {"step": "Ru(CO)* → Ru* + CO*", "values": "as above"}, {"step": "CCC* → C2* + C*", "rev-vdW-DF2": [-0.92, 0.94, 3.4, 5.1, 6.3], "r²SCAN+rVV10": [-1.08, 0.9, 3.9, 5.5, 6.6], "optB88-vdW": [-0.82, 1.04, 2.4, 4.2, 5.5], "RPBE": [-0.85, 1.0, 2.8, 4.6, 5.9], "bonds_at_the_saddle": "C–C 1.91 Å", "log10_prefactor": 13.4}, {"step": "CO* → CO(g)", "times": "3", "values": "as above"}, {"step": "CH* → C* + H*", "rev-vdW-DF2": [-0.01, 0.87, 5.1, 6.5, 7.5], "r²SCAN+rVV10": [-0.07, 0.88, 5.0, 6.5, 7.5], "optB88-vdW": [0.03, 0.93, 4.4, 6.0, 7.1], "RPBE": [0.01, 0.92, 4.6, 6.1, 7.2], "bonds_at_the_saddle": "C–H 1.57 Å", "log10_prefactor": 14.2}, {"step": "2 C* → C2*", "rev-vdW-DF2": [-0.15, 1.61, -4.4, -1.4, 0.7], "r²SCAN+rVV10": [-0.09, 1.7, -5.4, -2.3, 0.0], "optB88-vdW": [-0.25, 1.46, -2.9, -0.1, 1.8], "RPBE": [-0.17, 1.54, -3.7, -0.8, 1.2], "bonds_at_the_saddle": "C–C 2.25 Å", "log10_prefactor": 12.7}, {"step": "2 H* → H2*, with no saddle by assumption", "times": "3", "note": "Many starts of H2* fell apart as they relaxed on the learned potential PET-MAD, so the simulation lets it split and rejoin with no saddle, beside any path that has one. DFT didn't test that.", "reaction_energy_eV": {"rev-vdW-DF2": 0.68, "r²SCAN+rVV10": 0.75, "optB88-vdW": 0.67, "RPBE": 0.64}}, {"step": "H2* → H2(g)", "times": "3", "rev-vdW-DF2": [0.61, 0.61, 7.9, 9.0, 9.7], "r²SCAN+rVV10": [0.76, 0.76, 6.3, 7.6, 8.5], "optB88-vdW": [0.55, 0.55, 8.5, 9.5, 10.1], "RPBE": [0.41, 0.41, 10.0, 10.7, 11.1], "log10_prefactor": 14.3}, {"step": "Ru* → Ru(s)", "values": "as above"}]}, "by_thermodynamics": {"about": "Each reactant's most favourable overall reaction by itself or with the film, whatever its rate, among the calculated solids and this network's gases, by rev-vdW-DF2's free energy at 300 °C.", "Ru(tmm)(CO)3": {"reaction": "Ru(tmm)(CO)3(g) → Ru(s) + 4 C(s) + 3/2 CO2(g) + 3/2 CH4(g)", "electronic energy, and free energy at 200, 300 and 400 °C with each gas at 1 bar, in eV": {"rev-vdW-DF2": [-3.36, -4.34, -4.53, -4.72], "r²SCAN+rVV10": [-3.42, -4.4, -4.59, -4.78], "optB88-vdW": [-3.28, -4.26, -4.45, -4.64], "RPBE": [-2.65, -3.63, -3.83, -4.01]}, "agreement": "The functionals agree on the sign at 300 °C, where they differ by up to 0.76 eV, or 17% of its mean size."}, "CH3OH": {"reaction": "CH3OH(g) → 1/4 CO2(g) + 3/4 CH4(g) + 1/2 H2O(g)", "electronic energy, and free energy at 200, 300 and 400 °C with each gas at 1 bar, in eV": {"rev-vdW-DF2": [-0.68, -0.99, -1.04, -1.09], "r²SCAN+rVV10": [-0.7, -1.01, -1.06, -1.11], "optB88-vdW": [-0.68, -0.99, -1.04, -1.1], "RPBE": [-0.78, -1.09, -1.15, -1.2]}, "agreement": "The functionals agree on the sign at 300 °C, where they differ by up to 0.11 eV, or 10% of its mean size."}}, "decomposition_in_the_gas": {"method": "Single points in Gaussian bases in our DFT code, on PBE0-D3(BJ) structures, for the single steps that a search with the learned potential OrbMol-v2 found likeliest. Saddles have transition-state theory's rates, and bonds that break without one a ceiling, from rejoining at every collision. The rates are for 10 Pa of the vapour in 100 Pa of N2, and are forward ones alone, so less is lost where the products rejoin. Surfaces, chains and routes of several steps aren't counted, and can be far faster. Against 5 measured rates of silanes' and aluminium alkyls' eliminations at high pressure, the rates were off by a mean factor of 18.1 in ωB97M-V, 19.8 in PBE0-D3(BJ) and 86.0 in r²SCAN-D4. As free-energy barriers, in ωB97M-V, 8 differences between them of over 0.2 eV (0.68 on average) were 29% off, and 100% had the right sign. So ωB97M-V missed our pass mark (tenfold, with differences under 50% off and 85% right in sign). No transition metal's rate was checked, nor the slowing at low pressure. These rates aren't in the simulation.", "Ru(tmm)(CO)3": {"fastest_at_400_°C": "Ru(tmm)(CO)3 → Ru(tmm)(CO)2 + CO", "log10 of a ceiling on the calculated channels' forward rate per second at 200, 300 and 400 °C": {"ωB97M-V": [-0.9, 2.5, 4.6], "PBE0-D3(BJ)": [-3.2, 0.6, 3.2], "r²SCAN-D4": [-3.7, 0.2, 2.9], "ωB97M(2)": [-2.6, 1.1, 3.6], "CCSD(T)": [-1.5, 2.0, 4.3]}}, "CH3OH": {"fastest_at_400_°C": "CH3OH → CH3 + OH", "log10 of a ceiling on the calculated channels' forward rate per second at 200, 300 and 400 °C": {"ωB97M-V": [-27.2, -20.1, -15.0], "PBE0-D3(BJ)": [-26.3, -19.3, -14.4], "r²SCAN-D4": [-24.5, -17.9, -13.2], "ωB97M(2)": [-27.5, -20.3, -15.2], "CCSD(T)": [-26.8, -19.7, -14.8]}}}}, "simulated_growth": {"about": "Simulated every 25 °C. Growth is the metal's atoms a nm² in the last cycle, and counts from 0.15. It's unlimited, as in chemical vapour deposition, if it's over 30 or if a dose of the precursor by itself still deposits over a quarter as much after 200 to 1,900 s of it, on the shared steps, which lack any traps or routes that this cycle's add. That deposit may then still be changing, by tenfold or more. What one reactant deposits otherwise is named at about that share, and etching is a net loss of the metal. Such rates assume an endless supply of gas. Self-limited growth needn't be saturated, since the cycle may clear the residues that stop a reactant by itself. A window is where growth is self-limited, the metal's share of the deposit is within 9 at.% of the film's, the precursor doesn't go on depositing with its residues, and no foreign solid is named. One is named only if it's favoured at the end of every dose (in unlimited growth, of the precursor's), among the elements and the incomplete set of compounds, nearly all binary, that were calculated. The face also has to hold over one atom a nm² of each of its foreign elements, even if only in whole ligands, so a solid may be favoured within a window too. Of several, the one that gains most for each of its atoms is named, though another may be more stable. All four functionals put every checked deposition from a halide, a carbonyl or RuO4 too far uphill, by about half of its enthalpy's mean size, so a lack of growth, or etching, may be false even where they agree.", "doubt": "In the model all sites are alike, and each fragment and top has the best place that was found, so on this face every site can act as the step's edge, and the terraces have no paths of their own. As the precursor lands, a ligand already lets go of much of its hold on the metal, so its binding includes that, and its first barriers aren't those of the whole molecule. Whether a search finds such a form is partly chance, and can make similar precursors' binding differ by over 2 eV. The precursor's carbon has no sink in the model's main runs, so any that stays shuts the face, and limits the growth by assumption. A lack of deposition by the precursor alone, or a window's upper end, is therefore no sign that it's stable. In the other limit, if its carbon can also become graphite with no barrier, which may be too easy, the precursor alone first goes on depositing at 125 °C in rev-vdW-DF2. Only bare C atoms and chains become graphite, so any other fragments can jam the face, and delay that by over 100 K.", "rev-vdW-DF2": {"outcomes": {"50 to 650 °C": "no growth of Ru, with solid C favoured"}, "°C": [100, 150, 200, 250, 300, 350, 400], "Ru in a cycle": [0, 0, 0, 0, 0, 0, 0], "Ru from the precursor alone, with no sink for its carbon": [0.0051, 0, 0, 0, 0, 0, 0], "Ru from the precursor alone, if its residues can form solids, and its carbon graphite, with no barrier": [0.081, 6.2, 61, 980, 10000, 69000, 130000], "C left in broken ligands by its first dose": [15, 17, 17, 18, 18, 18, 18], "at_400_°C_where_the_cycles_give_no_growth": {"left_on_each_nm2": {"C2*": 9.3}, "most_limiting_step": "The face is still slowly filling with C, of which the doses remove less than they bring."}}, "r²SCAN+rVV10": {"outcomes": {"50 to 650 °C": "no growth of Ru, with solid C favoured"}, "°C": [100, 150, 200, 250, 300, 350, 400], "Ru in a cycle": [0, 0, 0, 0, 0, 0, 0], "Ru from the precursor alone, with no sink for its carbon": [0, 0, 0, 0, 0, 0, 0], "Ru from the precursor alone, if its residues can form solids, and its carbon graphite, with no barrier": [0.0097, 1.3, 17, 260, 3000, 24000, 130000], "C left in broken ligands by its first dose": [16, 16, 18, 18, 18, 19, 19], "at_400_°C_where_the_cycles_give_no_growth": {"left_on_each_nm2": {"C2*": 9.5, "O*": 0.22}, "most_limiting_step": "The face is still slowly filling with C, of which the doses remove less than they bring."}}, "optB88-vdW": {"outcomes": {"50 to 650 °C": "no growth of Ru, with solid C favoured"}, "°C": [100, 150, 200, 250, 300, 350, 400], "Ru in a cycle": [0, 0, 0, 0, 0, 0, 0], "Ru from the precursor alone, with no sink for its carbon": [0, 0, 0, 0, 0, 0, 0], "Ru from the precursor alone, if its residues can form solids, and its carbon graphite, with no barrier": [0.013, 1.5, 19, 290, 3200, 24000, 130000], "C left in broken ligands by its first dose": [15, 15, 17, 18, 18, 18, 18], "at_400_°C_where_the_cycles_give_no_growth": {"left_on_each_nm2": {"C2*": 9.1}, "most_limiting_step": "The face is still slowly filling with C, of which the doses remove less than they bring."}}, "RPBE": {"outcomes": {"50 to 650 °C": "no growth of Ru, with solid C favoured"}, "°C": [100, 150, 200, 250, 300, 350, 400], "Ru in a cycle": [0, 0, 0, 0, 0, 0, 0], "Ru from the precursor alone, with no sink for its carbon": [0.0084, 0, 0, 0, 0, 0, 0], "Ru from the precursor alone, if its residues can form solids, and its carbon graphite, with no barrier": [0.052, 3.6, 35, 420, 4200, 29000, 130000], "C left in broken ligands by its first dose": [12, 13, 15, 15, 14, 14, 13], "at_400_°C_where_the_cycles_give_no_growth": {"left_on_each_nm2": {"C2*": 6.4, "Ru*": 0.073}, "most_limiting_step": "The face is still slowly filling with C, of which the doses remove less than they bring."}}, "rev-vdW-DF2, if every adsorbate crowds every other": {"50 to 650 °C": "no growth of Ru, with solid C favoured"}}, "one_simulated_cycle": {"about": "Cycle 100 of rev-vdW-DF2's simulation at 400 °C, on each nm². Only the largest amounts are given.", "doses": [{"dose": "Ru(tmm)(CO)3", "gases_given_off_less_taken_up": {}, "left_after_its_purge": {"C2*": 9.3}}, {"dose": "CH3OH", "gases_given_off_less_taken_up": {"H2(g)": 0.3, "CH3OH(g)": -0.29, "HCHO(g)": 0.28, "CO(g)": 0.0097}, "left_after_its_purge": {"C2*": 9.3}}]}, "simulated_window_up_to_400_°C": {"rev-vdW-DF2": "none", "r²SCAN+rVV10": "none", "optB88-vdW": "none", "RPBE": "none", "agreement": "No functional has one.", "rev-vdW-DF2, if every adsorbate crowds every other": "none"}}